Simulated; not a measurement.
{"formula": "Sn(SeO3)2", "space_group": "P2_1/c", "property": "point defect", "of": {"defect": "Sn vacancy"}, "method": {"name": "r²SCAN supercell at one k-point, searched from several starting structures in PBEsol, corrected for its size, and set against HSE06's band edges", "program": "VASP 6.6.1, with our DFT code for the band edges and the permittivity, and pydefect 0.10.1 for the correction", "known_error": "This sort of defect wasn't checked systematically, but donors' levels deeper than 0.1 eV were 0.4 eV from measured ones on average, and anion vacancies' 0.6 eV; formation energies were 0.5 eV off for Schottky and Frenkel pairs, nearly all in halides, and a like calculation of neutral oxygen vacancies was 0.8 eV off."}, "notes": ["Charges from +4 to −4 were calculated, in a supercell of 54 atoms whose images lie 9.6 Å apart. There, at one mean-value k-point, away from Γ, VASP relaxed 75 defect structures with PBEsol, and then, with r²SCAN, the best at each charge that the defect held. A relaxation stops, often at its first step in the second functional, once it is predicted to gain under 4 meV more in the first or 8 meV in the second, and that gain is counted. One that runs out of steps may have up to 50 meV left. The size correction (after Kumagai and Oba) uses a static permittivity of 5.3 to 12.5 by axis.", "Only the nearest neighbours are listed, so longer bonds may be left out.", "The remaining notes are on the crystal's structure and ground state.", "The gap in r²SCAN is typically 20 to 30% too narrow, by our tests."], "caution": "Some of these results are doubtful; see the notes after them.", "values": {"stable_charges": null, "transition_levels": null, "formation_energy_with_fermi_level_at_valence_band_top_eV": null, "formation_energy_with_fermi_level_in_mid_gap_eV": null}, "structure": {"cell": {"a": 4.811, "b": 8.594, "c": 7.036, "beta": 111.43}, "sites": [["Sn", "2a", 0, 0, 0], ["Se", "4e", 0.3616, 0.1509, 0.6883], ["O", "4e", 0.0827, 0.0646, 0.7433], ["O", "4e", 0.2782, 0.1567, 0.1984], ["O", "4e", 0.3493, 0.6538, 0.5794]], "relaxed_in": "r²SCAN", "starting_structure": "a calculated one from the Materials Project"}, "ground_state": {"method": "r²SCAN", "program": "our DFT code", "energy_above_hull_meV_per_atom": 0, "magnetic_order": "none"}, "notes_on_the_results": {"notes": ["The band edges are HSE06's, by our DFT code, 5.0 eV apart. Aligned by the mean electrostatic potential, HSE06's valence-band top lies 0.61 eV below r²SCAN's, and its conduction-band bottom 0.33 eV above r²SCAN's, whose gap is 4.01 eV with the supercell's settings. These values leave out spin–orbit coupling, which hardly changes the ground state's gap. Unless it is said below, a deep level stays put while those edges move, so its depth changes by that edge's shift.", "The defect's levels aren't settled, since at a charge of +4, +3 and +2 the whole cell rearranged. Started from the same rearrangement, the perfect supercell gains nothing that matters in PBEsol, so the rearrangement is the defect's own, and reaches too far for this cell.", "The study goes on without counting those runs of the defect, so none of the numbers below is settled. As the Fermi level rises through the gap, the defect's charge goes from +2 to 0, then −2, then −3, then −4. (+2/0) isn't settled: at a charge of +1, its electron might trap itself in so polar a crystal, and no distortion that would trap it was calculated. Whatever that state's energy, the charges +2 and 0 cross 0.91 eV above the valence-band top and 4.04 eV below the conduction-band bottom. The charge of 0 may not be stable at all, since the state at a charge of +1 may lie lower. (0/−2) lies 2.54 eV above the valence-band top and 2.41 eV below the conduction-band bottom. It takes more than one electron at once, but there the charge −1 lies 0.08 eV higher, so near that a negative U isn't shown. (−2/−3) isn't settled: it comes out 2.73 eV above the valence-band top and 2.22 eV below the conduction-band bottom, but would move towards the trapped hole's level by as much as that one is too deep. The crossing (−2/−4) doesn't depend on that, and lies 2.95 eV above the valence-band top. (−3/−4) lies 3.18 eV above the valence-band top and 1.78 eV below the conduction-band bottom: its hole traps itself on a single O (one with 1 Se neighbour). That comes from the closed shell's own orbital, counted from the band edge, which avoids the self-interaction that spreads such a carrier. This level moves with that edge, so HSE06's shift is no part of its depth.", "At a charge of −4, one O atom nearby moves 1.0 Å, and then has 1 Se at 1.63 Å, while 4 other O atoms move 0.5 to 0.9 Å. At a charge of −2, one O atom nearby moves 1.4 Å, and then has 1 O at 1.41 Å, while 2 other O atoms move 0.8 Å. At a charge of 0, one O atom nearby moves 2.8 Å, and then has 2 Se at 1.73 to 1.87 Å, while one other O atom moves 2.8 Å. At a charge of +2, one O atom nearby moves 1.8 Å, and then has 2 O at 1.45 Å, while 3 other O atoms move 0.9 to 1.1 Å, and 4 atoms have between them formed 3 O–O bonds of 1.40 to 1.45 Å. At a charge of −3 the defect has the trapped hole. 59% of its orbital is on one O, with 22% on another O nearby. The first O's bond to Se, of 1.63 Å, lengthens by 0.08 Å.", "Formation energy, not settled: 5.23 eV with the Fermi level in mid-gap (3.41 eV at the valence-band top and −3.58 eV at the conduction-band bottom), under the conditions of growth that favour the defect most, with a chemical potential, counted from the element at 0 K, of −3.63 eV for Sn, in equilibrium with O₂ gas at 1000 K and 1 bar and elemental Se. Under the conditions that favour it least, it costs 0.33 eV more. Where the energy is below zero, the defect would form until it had moved the Fermi level.", "At a charge of −1 the defect can capture an electron from the conduction-band bottom, which frees 2.49 eV. Its luminescence isn't settled, since its levels aren't, so these numbers are only for information. The atoms then rearrange, by 17.3 amu^½ Å in mass-weighted distance, and give 2.08 eV to phonons, so the emission peaks at 0.41 eV. Of that relaxation, 0.36 eV is the correction for the cell's size, mostly for the ions' polarisation beyond it. The motion and its forces are only those within the cell. An atom moves by 1.5 Å or more, so that distance is too long if a like site lies nearer. By the forces that set off that motion, the phonons' mean energy is 37 meV, and so the Huang–Rhys factor is 56. That makes the band 0.66 eV wide at half its height in the cold, and 0.84 eV at 300 K. The two states' parabolas cross 0.02 eV up, which is the classical barrier to capture without light. Any error in HSE06's gap passes into these energies. This capture is at the level (−1/−2), 2.46 eV above the valence-band top and 2.49 eV below the conduction-band bottom. That isn't among the levels above, since the state at a charge of −1 misses being stable by 0.08 eV where it comes nearest. In that state, with one unpaired electron and 93% of the atoms' spin on two O, one O atom nearby moves 1.6 Å, and then has 1 O at 1.30 Å, while 2 other O atoms move 1.0 to 1.5 Å.", "At a charge of +4, +3, +2, 0, −1 and −2 at least one starting structure didn't settle, or rearranged the whole cell, and is left out. At a charge of −2 or above, the vacancy's holes can bond the anions around it in many ways. So further starting structures brought those anions together, or moved one towards the empty site. The most promising new structures, if any, were also relaxed in r²SCAN, and count where it finds them clearly lower. A still lower one isn't ruled out.", "These further numbers aren't settled. States at a charge of +4, +3 and +2 aren't counted, since the whole cell rearranged. A state at a charge of +1 isn't counted, since this method can't put a further, loosely held hole on the same footing as the trapped first one. If they are counted, then by r²SCAN's own states, at +4, +3, +2, +1, 0, −1, −2, −3 and −4, without the trapped one, (+4/+2) lies 0.74 eV above the valence-band top, (+2/0) lies 1.20 eV above the valence-band top, the metastable (+2/+1) lies 1.56 eV above the valence-band top and the uncounted state at a charge of +3 misses being stable by 2.08 eV.", "Another form of this crystal is 3 meV per atom lower, so this one may be unstable to a distortion that this supercell can't hold."]}, "run_times": {"this_property": ["Our DFT code, r²SCAN single point (18 atoms, 40 k-points): 13 s on 4 vCPUs (AMD EPYC).", "Our DFT code, HSE06 single point with band energies (18 atoms, 24 k-points, bands at 2 k-points): 61 s on 16 vCPUs (AMD EPYC).", "Our DFT code, r²SCAN single point with band energies (18 atoms, 72 k-points, bands at 4 k-points): 25 s on 4 vCPUs (AMD EPYC).", "Our DFT code, r²SCAN DFPT Γ-point phonons, permittivity and Born charges with their ground state (18 atoms, 40 k-points, further k-points of its own for the field's response): 45 s on 16 vCPUs (AMD EPYC).", "pydefect, finite-size charge corrections, 90 runs: 2 to 3 s each on 4 vCPUs, summing to 3.1 min.", "Its runs, timed or not, include those on the perfect crystal, and any on an element, but not those behind its hull of competing phases."]}}